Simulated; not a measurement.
{"formula": "AgVO3", "space_group": "Cm", "property": "point defect", "of": {"defect": "O vacancy", "site": ["O", "2a", 0.4279, 0, 0.8517]}, "method": {"name": "HSE06 supercell at one k-point, with the atoms held where r²SCAN left them after a search in PBEsol, and corrected for its size", "program": "VASP 6.6.1, with our DFT code for the band gap and the permittivities, and pydefect 0.10.1 for the correction", "known_error": "Seven anion vacancies' levels were 0.5 eV from measured ones on average."}, "notes": ["In such a compound of V, HSE06's gap may be too wide as well as too narrow, and the levels' depths err with it.", "The remaining notes are on the crystal's structure and ground state.", "r²SCAN puts Cu's and Ag's filled d levels too high, so such a compound's gap is typically 0.8 to 1.5 eV too narrow, and can close."], "caution": "Some of these results are doubtful; see the notes after them.", "values": {"host_band_gap_eV": 2.85, "stable_charges": [2, 1, -1], "transition_levels": [{"charges": "+2/+1", "above_valence_band_eV": 1.03, "below_conduction_band_eV": 1.82}, {"charges": "+1/-1", "above_valence_band_eV": 2.27, "below_conduction_band_eV": 0.58}]}, "structure": {"cell": {"a": 18.106, "b": 3.553, "c": 8.012, "beta": 104.64}, "sites": [["Ag", "2a", 0, 0, 0], ["Ag", "2a", 0.0988, 0, 0.7311], ["Ag", "2a", 0.2973, 0, 0.9079], ["Ag", "2a", 0.5508, 0, 0.3697], ["V", "2a", 0.2294, 0, 0.4303], ["V", "2a", 0.4205, 0, 0.6383], ["V", "2a", 0.6772, 0, 0.0944], ["V", "2a", 0.8719, 0, 0.3021], ["O", "2a", 0.1428, 0, 0.4645], ["O", "2a", 0.2005, 0, 0.1529], ["O", "2a", 0.2894, 0, 0.6247], ["O", "2a", 0.3601, 0, 0.3651], ["O", "2a", 0.4279, 0, 0.8517], ["O", "2a", 0.5129, 0, 0.6302], ["O", "2a", 0.5852, 0, 0.104], ["O", "2a", 0.6712, 0, 0.8814], ["O", "2a", 0.7389, 0, 0.3607], ["O", "2a", 0.8126, 0, 0.1024], ["O", "2a", 0.8989, 0, 0.575], ["O", "2a", 0.9587, 0, 0.27]], "relaxed_in": "r²SCAN", "starting_structure": "a calculated one from the Materials Project"}, "ground_state": {"method": "r²SCAN", "program": "our DFT code", "energy_above_hull_meV_per_atom": 0, "magnetic_order": "none"}, "notes_on_the_results": {"notes": ["Charges from +2 to −2 were calculated, in a supercell of 80 atoms whose images lie 10.5 Å apart. There, at one mean-value k-point, away from Γ, VASP relaxed twelve defect structures with PBEsol, and then, with r²SCAN, the best at each charge that the defect held. A relaxation stops, often at its first step in the second functional, once it is predicted to gain under 4 meV more in the first or 8 meV in the second, and that gain is counted. One that runs out of steps may have up to 50 meV left. The size correction (after Kumagai and Oba) uses a static permittivity of 11 to 22 by axis. Of two sites it is on the one that is lowest at a charge of +2, by 0.84 eV in PBEsol. Its other charges were started only there, and on another site its levels may differ. Of the twelve sites that O has, only three were calculated.", "VASP then ran HSE06 on five of the defect's structures and on the perfect cell, with the atoms held. Those are the states that were stable in r²SCAN or might become so, and the hybrid hasn't tested any other charge. The valence-band top is the perfect cell's highest level, moved by r²SCAN's step from its k-point to the true top, and the gap of 2.9 eV is HSE06's by our DFT code.", "As the Fermi level rises through the gap, the defect's charge goes from +2 to +1, then −1. (+2/+1) lies 1.03 eV above the valence-band top and 1.82 eV below the conduction-band bottom. (+1/−1) lies 2.27 eV above the valence-band top and 0.58 eV below the conduction-band bottom. It takes more than one electron at once (negative U), and there the charge 0 lies 0.39 eV higher.", "Counting from the valence-band top, the study from r²SCAN's energies, in the same gap, has (+2/+1) at 1.45 eV; (+1/−1) at 2.27 eV.", "At a charge of +2, one O atom nearby moves 2.5 Å, into the empty site (so that the vacancy is then on that atom's site), and then has 1 V at 1.66 Å. At a charge of +1, with one unpaired electron and 79% of the atoms' spin on one V, one O atom nearby moves 2.5 Å, into the empty site (so that the vacancy is then on that atom's site), and then has 1 V at 1.67 Å. At a charge of −1, with one unpaired electron and 80% of the atoms' spin on one V, its nearest V (at first 1.68 Å away) moves about 0.1 Å outwards.", "At a charge of +1, HSE06 leaves a force of 1.8 eV/Å, net of any in the perfect cell, on an atom, so that state might gain up to some tenths of an eV by relaxing.", "It didn't settle on every site, so a lower one may have been missed.", "At a charge of +2 and +1 the vacancy has moved from the site that is named to a neighbouring one, which may be of another kind. Only the nearest neighbours are listed, so longer bonds may be left out."]}, "run_times": {"this_property": ["Our DFT code, r²SCAN single point (20 atoms, 60 k-points): 25 s on 4 vCPUs (AMD EPYC).", "Our DFT code, HSE06 single point with band energies (20 atoms, 60 k-points, bands at 4 k-points): 3.6 min on 16 vCPUs (AMD EPYC).", "Our DFT code, r²SCAN single point with band energies (20 atoms, 96 k-points, bands at 4 k-points): 27 s on 4 vCPUs (AMD EPYC).", "Our DFT code, r²SCAN DFPT Γ-point phonons, permittivity and Born charges with their ground state (20 atoms, 80 k-points, further k-points of its own for the field's response): 7 s on one H100 GPU.", "pydefect, finite-size charge corrections, 16 runs: 2 to 5 s each on 4 vCPUs, summing to 45 s.", "Its runs, timed or not, include those on the perfect crystal, and the semilocal search for the defect's structures."]}}